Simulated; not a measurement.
{"formula": "NiCuSb2", "space_group": "P-3m1", "property": "orbital make-up of the electronic states", "method": {"name": "r²SCAN, with Löwdin's projections of the states", "program": "our DFT code", "known_error": "In our tests on 61 crystals, our DFT code and VASP agreed within 0.05 eV on a centre and 1 point on a share nine times in ten, but another choice of orbitals often changes a share by 10 to 60% of itself, and typically moves a centre by 0.1 eV, or by 0.3 for an early metal's d and 0.7 for a metal's p."}, "notes": ["Our DFT code projects the states on free atoms' orbitals, made orthogonal by Löwdin's method, and our own script averages over energy, so counts and shares are approximate.", "A shell's centre is the mean energy of the middle 80% of its filled states, over all its element's atoms, and its marks are the means around their 10% and 90% points. Its count includes its share of the bonds, so a formally empty shell has one too.", "Energies are from the Fermi level, and states are counted down to −12 eV, or −17 for Sb 5s and Sb 5p. A shell may have gaps between its marks, so its centre is a mean and needn't be a level. Weight in a distant band can pull a mark far out, and the centre too.", "Densities of states are of both spins, and are converged to about 5%, except beside narrow peaks and in dips. Those at the Fermi level are averaged over about 0.1 eV, so beside a steep edge they take in its tail.", "The rest of the states lies in shells that aren't named, such as most elements' outer s, or in no orbital, as between the atoms. Most metals' empty p shells aren't projected on, so their neighbours' counts and shares take in part of that weight.", "These states are calculated without spin–orbit coupling, which would split Sb 5p."], "values": {"filled_shells": {"Ni 3d": {"electrons_per_atom": 8.9, "centre_eV": -2.31, "lower_mark_eV": -3.9, "upper_mark_eV": -1.2}, "Cu 3d": {"electrons_per_atom": 9.7, "centre_eV": -3.4, "lower_mark_eV": -4.4, "upper_mark_eV": -2.2}, "Sb 5s": {"electrons_per_atom": 1.8, "centre_eV": -9.67, "lower_mark_eV": -11.9, "upper_mark_eV": -3.5}, "Sb 5p": {"electrons_per_atom": 3.5, "centre_eV": -3.8, "lower_mark_eV": -7.1, "upper_mark_eV": -0.9}}, "states_at_the_fermi_level_per_eV_per_atom": 0.35, "mean_states_per_eV_per_atom_in_ranges_from_the_fermi_level": {"−1.5 to 0 eV": 0.55, "−0.3 to 0 eV": 0.39, "0 to 0.3 eV": 0.33, "0 to 1.5 eV": 0.39}, "shares_at_the_fermi_level_percent": {"Sb 5p": 49, "Ni 3d": 24, "Sb 5s": 9, "Cu 3d": 8, "the rest": 10}, "states_at_the_fermi_level_per_eV_per_atom_of_its_element": {"Ni 3d": 0.34, "Cu 3d": 0.11, "Sb 5s": 0.062, "Sb 5p": 0.35}}, "structure": {"cell": {"a": 4.064, "c": 5.109}, "sites": [["Ni", "1a", 0, 0, 0], ["Cu", "1b", 0, 0, 0.5], ["Sb", "2d", "1/3", "2/3", 0.2255]], "relaxed_in": "r²SCAN", "starting_structure": "a measured one from the Crystallography Open Database"}, "ground_state": {"method": "r²SCAN", "program": "our DFT code", "energy_above_hull_meV_per_atom": 14, "magnetic_order": "none"}, "notes_on_the_results": {"notes": ["Within 1.5 eV of the Fermi level the density of states, per eV and atom and averaged over about 0.1 eV, is highest (0.87) at the lower end of that range. Within 1.5 eV of the Fermi level it is lowest (0.30) at +0.30 eV."]}, "run_times": {"this_property": ["Our DFT code, r²SCAN single point with density of states (4 atoms, 700 k-points, 4,693-point k-mesh for the density of states): 28 s on 4 vCPUs (AMD EPYC)."]}}